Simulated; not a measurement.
{"formula": "Cu4Au4Ge", "space_group": "I4/mmm", "property": "orbital make-up of the electronic states", "method": {"name": "r²SCAN, with Löwdin's projections of the states", "program": "our DFT code", "known_error": "In our tests on 61 crystals, our DFT code and VASP agreed within 0.05 eV on a centre and 1 point on a share nine times in ten, but another choice of orbitals often changes a share by 10 to 60% of itself, and typically moves a centre by 0.1 eV, or by 0.3 for an early metal's d and 0.7 for a metal's p."}, "notes": ["Our DFT code projects the states on free atoms' orbitals, made orthogonal by Löwdin's method, and our own script averages over energy, so counts and shares are approximate.", "A shell's centre is the mean energy of the middle 80% of its filled states, over all its element's atoms, and its marks are the means around their 10% and 90% points. Its count includes its share of the bonds, so a formally empty shell has one too.", "Energies are from the Fermi level, and states are counted down to −12 eV, or −17 for Ge 4s and Ge 4p. A shell may have gaps between its marks, so its centre is a mean and needn't be a level. Weight in a distant band can pull a mark far out, and the centre too.", "Densities of states are of both spins, and are converged to about 5%, except beside narrow peaks and in dips. Those at the Fermi level are averaged over about 0.1 eV, so beside a steep edge they take in its tail.", "These states are calculated without spin–orbit coupling, which would split Au 5d."], "caution": "Some of these results are doubtful; see the notes after them.", "values": {"filled_shells": {"Cu 3d": {"electrons_per_atom": 9.8, "centre_eV": -2.59, "lower_mark_eV": -4.1, "upper_mark_eV": -1.7}, "Au 5d": {"electrons_per_atom": 9.7, "centre_eV": -4.92, "lower_mark_eV": -6.6, "upper_mark_eV": -2.6}, "Ge 4s": {"electrons_per_atom": 1.7, "centre_eV": -8.48, "lower_mark_eV": -11.3, "upper_mark_eV": -1.4}, "Ge 4p": {"electrons_per_atom": 3.0, "centre_eV": -4.41, "lower_mark_eV": -7.8, "upper_mark_eV": -0.6}}, "states_at_the_fermi_level_per_eV_per_atom": 0.28, "mean_states_per_eV_per_atom_in_ranges_from_the_fermi_level": {"−1.5 to 0 eV": 0.37, "−0.3 to 0 eV": 0.31, "0 to 0.3 eV": 0.28, "0 to 1.5 eV": 0.27}, "shares_at_the_fermi_level_percent": {"Ge 4p": 20, "Cu 3d": 16, "Au 5d": 14, "Ge 4s": 3, "the rest": 48}, "states_at_the_fermi_level_per_eV_per_atom_of_its_element": {"Cu 3d": 0.1, "Au 5d": 0.086, "Ge 4s": 0.082, "Ge 4p": 0.5}}, "structure": {"cell": {"a": 8.514, "c": 3.72}, "sites": [["Cu", "8i", 0.3519, 0, 0], ["Au", "8h", 0.3326, 0.3326, 0], ["Ge", "2a", 0, 0, 0]], "relaxed_in": "r²SCAN", "starting_structure": "a calculated one from the Alexandria database"}, "ground_state": {"method": "r²SCAN", "program": "our DFT code", "energy_above_hull_meV_per_atom": 110, "magnetic_order": "none"}, "notes_on_the_results": {"notes": ["Within 1.5 eV of the Fermi level the density of states, per eV and atom and averaged over about 0.1 eV, is highest (0.70) at the lower end of that range. Within 1.5 eV of the Fermi level it is lowest (0.24) at +1.20 eV.", "The rest of the states lies in shells that aren't named, such as most elements' outer s, or in no orbital, as between the atoms. At the Fermi level it is so large that the named shells are a poor description. Most metals' empty p shells aren't projected on, so their neighbours' counts and shares take in part of that weight."]}, "run_times": {"this_property": ["Our DFT code, r²SCAN single point with density of states (9 atoms, 10×10×10 k-mesh, 19×19×19 k-mesh for the density of states): 48 s on 16 vCPUs (Intel Xeon)."]}}